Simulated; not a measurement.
{"formula": "V2WSi2", "space_group": "P4/mbm", "property": "Bader charges", "method": {"name": "r²SCAN, with Bader's analysis of the density", "program": "our DFT code", "known_error": "In our tests on over 100 crystals, our DFT code's and VASP's mean charges of an element differed by 0.01 e in the median, and by about 0.3 e at most, in perchlorates, where our DFT code's match a calculation with all the electrons."}, "notes": ["A Bader charge is not an oxidation state: in a salt it's usually smaller, and in an alloy it also counts how the atoms share the space.", "Our own script averages the atoms' charges, and gives any maximum of the density on a bond between two like atoms of a non-metal or metalloid to those atoms.", "Electrons between the atoms, as in an electride, count as an atom's unless the density has a maximum there.", "The values leave out spin–orbit coupling."], "values": {"mean_charges_e": {"V": 0.93, "W": -0.1, "Si": -0.88}, "mean_basin_volumes_Å3": {"V": 9.9, "W": 17.6, "Si": 14.7}}, "structure": {"cell": {"a": 6.443, "c": 3.219}, "sites": [["V", "4g", 0.1679, 0.6679, 0], ["W", "2b", 0, 0, 0.5], ["Si", "4h", 0.37, 0.87, 0.5]], "relaxed_in": "r²SCAN", "starting_structure": "a calculated one from the Alexandria database"}, "ground_state": {"method": "r²SCAN", "program": "our DFT code", "energy_above_hull_meV_per_atom": 97, "magnetic_order": "none"}, "run_times": {"this_property": ["Our DFT code, r²SCAN single point with Bader charges (10 atoms, 648 k-points): 60 s on 4 vCPUs (Intel Xeon)."]}}